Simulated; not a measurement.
{"formula": "C10H16Ga2", "space_group": "P2_1/c", "property": "relaxed structure and formation energy", "method": {"name": "r²SCAN+rVV10", "program": "dft", "known_error": "On molecular and organic crystals with hydrogen in our tests, none with a Hubbard U, it put 14 formation energies 0.1 eV per atom below their measured enthalpies, and made volumes 5% too small, on average. Its competing phases and elements may have used any of our builds. Put on one zero, their energies agreed within 0.13 meV per atom in nine of ten, but about one magnetic run in fifty ended in another state."}, "notes": ["The hull is built from a list of measured and predicted phases of these elements, in the same method. Most of those were relaxed by a learned potential and then loosely by DFT, which in a few left the potential's cell as it was.", "The formation energy leaves out zero-point energy, which matters with so much hydrogen.", "The cohesive energy is relative to free atoms, and not to free molecules.", "An organic compound can lie far above the hull and still keep, since its bonds change only over high barriers.", "The groups are judged by their atoms' distances, and leave out bonds to metals.", "A label such as C1 counts that element's sites, in the structure's order.", "Our list of phases has no other structure of this formula, so none was compared.", "In a crystal of molecules, the gap in r²SCAN+rVV10 was typically 35 to 45% narrower than by G₀W₀ in our tests."], "values": {"formation_energy_eV_per_atom": -0.035, "energy_above_hull_meV_per_atom": 149, "cohesive_energy_eV_per_atom": 4.34, "band_gap_eV": 3.59, "gap_is_direct": true, "least_direct_gap_eV": 3.59, "density_g_per_cm3": 1.81, "volume_Å3_per_atom": 9.04, "magnetic_order": "none", "covalent_groups_of_non_metals_per_formula_unit": {"CH3": 4, "C6H4": 1}, "dimensions_of_bonding": 0, "is_polar": false, "nearest_neighbours_Å": {"C–H": 1.09, "C–C": 1.4, "Ga–C": 1.95}, "neighbours": {"Ga": "3 C (1 at 1.95, 1 at 1.97 and 1 at 1.98 Å) [GaC₃ trigonal plane]", "C1 and C4": "3 H at 1.09 Å and 1 Ga at 1.95 to 1.98 Å", "C2 and C5": "1 H at 1.09 Å and 2 C at 1.40 Å (C–C–C 121 to 122°)", "C3": "2 C at 1.40 Å (117° apart) and 1 Ga at 1.97 Å", "H1, H2, H3, H4, H5, H6, H7 and H8": "1 C at 1.09 Å"}, "lowest_mixture_of_other_formulas": [{"formula": "CH4", "space_group": "I-43m", "share_of_atoms": 0.714, "formation_energy_eV_per_atom": -0.258, "structure_is_from": "the Materials Project"}, {"formula": "C", "share_of_atoms": 0.214}, {"formula": "Ga", "share_of_atoms": 0.071}], "energy_above_that_mixture_meV_per_atom": 149}, "structure": {"cell": {"a": 5.606, "b": 14.624, "c": 7.464, "beta": 124.2}, "sites": [["Ga", "4e", 0.0536, 0.1364, 0.0996], ["C", "4e", 0.0433, 0.7355, 0.6108], ["C", "4e", 0.2181, 0.0241, 0.8411], ["C", "4e", 0.2657, 0.5557, 0.4616], ["C", "4e", 0.4331, 0.1185, 0.3681], ["C", "4e", 0.4474, 0.0782, 0.8793], ["H", "4e", -0.0013, 0.0435, 0.7123], ["H", "4e", 0.0604, 0.2003, 0.4706], ["H", "4e", 0.0344, 0.215, 0.7898], ["H", "4e", 0.2752, 0.7471, 0.717], ["H", "4e", 0.4184, 0.0738, 0.4788], ["H", "4e", 0.4015, 0.1395, 0.7826], ["H", "4e", 0.4176, 0.5879, 0.1648], ["H", "4e", 0.4768, 0.6838, 0.0511]], "relaxed_in": "r²SCAN+rVV10", "before_relaxation": {"source": "a measured one from the Crystallography Open Database", "space_group": "P2_1/c", "cell": {"a": 5.555, "b": 15.427, "c": 7.656, "beta": 123.4}, "sites": [["Ga", "4e", 0.0627, 0.1291, 0.1022], ["C", "4e", 0.016, 0.7268, 0.5883], ["C", "4e", 0.2192, 0.0226, 0.844], ["C", "4e", 0.2624, 0.5531, 0.4608], ["C", "4e", 0.4359, 0.1125, 0.3664], ["C", "4e", 0.4511, 0.0742, 0.8826], ["H", "4e", 0.0286, 0.039, 0.7367], ["H", "4e", 0.0311, 0.2186, 0.4892], ["H", "4e", 0.1022, 0.2208, 0.8535], ["H", "4e", 0.2205, 0.7266, 0.7022], ["H", "4e", 0.4089, 0.0789, 0.4629], ["H", "4e", 0.4136, 0.1248, 0.8007], ["H", "4e", 0.4336, 0.5813, 0.1601], ["H", "4e", 0.4808, 0.6691, 0.0714]]}}, "measured": ["Measured at 100 K: a = 5.555 Å, b = 15.427 Å, c = 7.656 Å and β = 123.40° (Jutzi et al., Organometallics, 2009; COD 4069142). The relaxed volume is 7.6% smaller. In the measured cell, the relaxed fractional coordinates put every atom but H within 0.21 Å of its measured place, and every H within 0.44 Å. A measured place of H is often rough, above all where it was found with X-rays, which hardly see H and put it too near the atom that it is bonded to."], "notes_on_the_results": {"notes": ["DFT reaches this structure both by itself and after a learned potential has taken the relaxation's first steps. No distortion of lower symmetry was looked for, except any that an order of spins or orbitals brings, so the crystal may be unstable against one.", "Its volume ends 8% smaller than in the measured structure from which it began. The calculation leaves out thermal and zero-point expansion.", "The strongest bonds, judged by their lengths, form separate Ga₂C₁₀H₁₆ groups, and the shortest contact between those is H–H at 2.21 Å. Between atoms other than H it is Ga–C at 3.04 Å.", "The formation energy is relative to α-Ga, graphite and H₂ molecules.", "No moments survive from a start with parallel spins.", "The band gap is direct, at Γ. The valence bands are as high at the zone-boundary point k = (0.5, 0, 0), to within 0.01 eV. Here k is in the reciprocal axes of the conventional cell."]}, "run_times": {"relaxation_and_ground_state": ["The learned potential PET-MAD, first guess at the structure, which DFT may not use (56 atoms): 38 s on 4 vCPUs (AMD EPYC).", "r²SCAN+rVV10 single point, 2 runs (56 atoms, spin-polarised): 7 s (18 k-points) and 14 s (16 k-points) on 16 vCPUs (AMD EPYC).", "r²SCAN+rVV10 relaxation, 4 runs (56 atoms): from 11 s (18 k-points, 4 steps) to 30 s (16 k-points, 14 steps) on 16 vCPUs (AMD EPYC), summing to 81 s.", "r²SCAN+rVV10 single point with band energies, 3 runs (56 atoms, 18 k-points): from 8 s (bands at 15 k-points) to 15 s (bands at 60 k-points) on 16 vCPUs (AMD EPYC), summing to 35 s.", "Together these used 39 vCPU-minutes."]}}